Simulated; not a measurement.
{"material": "amorphous Sn₆₃Ga₃₂Zn₅ oxide", "family": "amorphous oxide semiconductors", "design": {"base": "Sn", "second": "Zn", "second_percent": 5, "third": "Ga", "third_percent": 32, "fourth": null, "fourth_percent": 0}, "nominal_atomic_percent": {"Ga": 11.47, "O": 64.16, "Sn": 22.58, "Zn": 1.79}, "method": "One cell of this glass, which learned potentials quenched from the melt and DFT then relaxed. One cell's values scatter about the glass's. Springs kept the hot anions from pairing. So fast a quench leaves more disorder than a real glass has, and the composition may really crystallise or unmix. VASP then calculated the cells in r²SCAN+rVV10 at one k-point, without spin. A cell counts as relaxed if no force is over 0.15 eV/Å. A learned potential proposes how the ions follow a strain or a field, and directions in which it slides are pinned. That can leave one cell's modulus a fifth too high. The moduli are Voigt's averages, an upper bound. Neighbours are counted within 1.32 times the cation's usual distance to its three nearest anions, and their means are over the cations. The mean bond length averages each kind of bond's median. The formation energy is from the elements' crystals and molecules, whose runs had their own cutoff and k-meshes, with no correction. The electrons' responses are plain r²SCAN's. ε∞ is from our DFT code, by perturbation theory on a 3×3×3 mesh, with the cells as VASP had relaxed them. The ions' part of κ is VASP's, with Born charges from a finite field at one k-point. The spectrum is VASP's, of independent electrons on a 3×3×3 mesh, with the empty bands raised by HSE06's shift. Tauc's line is fitted where α is 30,000 to 200,000 per cm, and no gap is given where it ends well below the cells' lowest transitions. The index is at 633 nm, from our DFT code's ε∞, with that spectrum's dispersion.", "check_against_measurements": {"summary": "Against measurements on dense films and bulk glasses of oxides and oxynitrides, this method's mean error, and its root-mean-square error in a change, were: density 1% low and 5% (45 cases); Young's modulus 18% low and 21% (29 cases); index 1% high and 3% (34 cases); dielectric constant κ 3% low and 37% (76 cases); Tauc gap 13% low and 23% (31 cases, and 1 with no value). Over amorphous materials of all sorts, they were 1% high and 2% for 50 bond lengths, and 1% high and 13% for 53 coordination numbers. No formation energy or thermal conductivity was compared. Those cases had ε∞ from VASP's finite field at one k-point, so the index and κ with our DFT code's ε∞ haven't been compared with measurements.", "properties": {"density": {"bar": "met", "least_change_taken_as_resolved": "12%"}, "Young's modulus": {"bar": "missed, with an error in a change of 21% (23% among films), against a bar of 11% and 64% for predicting no change", "least_change_taken_as_resolved": "26%"}, "refractive index": {"bar": "missed, with an error in a change of 4.1% among films, against a bar of 3.5% and 19% for predicting no change", "least_change_taken_as_resolved": "7%"}, "dielectric constant κ": {"bar": "missed, with an error in a change of 37% (45% among films), against a bar of 15% and 90% for predicting no change", "least_change_taken_as_resolved": "57%"}, "mean bond length": {"bar": "missed, with an error in a change of 2.7% among films, against a bar of 2% and 22% for predicting no change", "least_change_taken_as_resolved": "4%"}, "mean coordination number": {"bar": "missed, with an error in a change of 13% (15% among films), against a bar of 10% and 69% for predicting no change", "least_change_taken_as_resolved": "17%"}}}, "atoms_in_the_cell": {"Ga": 12, "O": 66, "Sn": 23, "Zn": 2}, "density_g_per_cm3": 6.248, "youngs_modulus_gpa": 124.444, "mean_coordination": 5.595, "mean_bond_length_angstrom": 2.03, "formation_energy_ev_per_atom": -1.817, "static_dielectric_constant": 15.181, "refractive_index": 2.087, "bulk_modulus_gpa": 113.372, "shear_modulus_gpa": 47.243, "electronic_dielectric_constant": 4.163, "hse06_gap_between_levels_at_gamma_ev": 2.404, "failures": [], "structure_from_the_learned_potential": {"cubic_cell_side_angstrom": 10.825, "positions_angstrom": {"Ga": [[6.574, 6.554, 9.165], [7.336, 9.606, 7.833], [2.892, 3.346, 1.072], [8.091, 5.673, 6.206], [0.937, 7.06, 10.442], [5.722, 4.681, 2.315], [1.471, 4.073, 6.676], [2.596, 1.864, 9.037], [3.382, 9.88, 7.707], [5.516, 7.858, 6.226], [9.798, 2.131, 6.597], [3.78, 6.898, 0.527]], "O": [[6.33, 9.851, 1.413], [7.772, 3.426, 2.933], [1.963, 10.69, 8.59], [7.616, 9.501, 4.068], [7.035, 9.838, 9.71], [0.134, 4.086, 3.407], [1.301, 4.245, 0.657], [5.057, 5.323, 8.715], [1.064, 1.828, 10.102], [7.073, 5.218, 10.521], [9.878, 6.47, 6.383], [1.712, 3.512, 8.397], [10.636, 5.702, 9.553], [3.636, 2.9, 10.257], [2.097, 6.092, 4.314], [1.259, 10.087, 0.988], [5.388, 3.825, 4.028], [3.069, 3.721, 5.71], [3.887, 1.874, 7.707], [4.379, 5.105, 0.805], [8.325, 7.583, 10.053], [7.207, 5.801, 2.401], [0.029, 3.419, 5.922], [9.571, 10.204, 1.756], [7.006, 1.044, 3.367], [7.678, 0.709, 7.857], [2.802, 4.129, 2.832], [5.387, 7.49, 10.424], [0.034, 0.493, 6.693], [10.511, 9.91, 4.105], [9.886, 5.258, 1.405], [4.725, 10.423, 8.804], [10.427, 7.811, 0.756], [1.957, 6.921, 1.34], [1.942, 1.438, 4.727], [6.475, 7.862, 7.857], [2.096, 1.655, 1.793], [9.689, 2.716, 0.243], [2.686, 6.712, 9.749], [3.793, 8.169, 7.302], [4.563, 6.118, 6.154], [5.633, 1.525, 5.594], [9.64, 2.697, 8.442], [8.048, 5.823, 8.054], [3.703, 8.811, 0.958], [5.16, 8.529, 4.36], [4.528, 0.456, 3.203], [4.356, 0.496, 0.509], [9.802, 0.007, 9.938], [9.13, 9.026, 7.697], [6.066, 9.791, 6.434], [8.024, 8.03, 1.878], [8.695, 1.514, 5.181], [2.067, 9.505, 3.408], [7.081, 6.878, 5.259], [1.709, 5.905, 6.978], [3.301, 10.574, 5.967], [0.007, 7.148, 3.518], [0.393, 8.154, 8.95], [5.632, 3.044, 1.302], [7.747, 0.989, 0.547], [10.237, 1.598, 2.632], [4.872, 6.266, 3.101], [7.872, 3.899, 6.045], [1.072, 8.781, 6.322], [6.476, 2.561, 9.296]], "Sn": [[3.061, 10.544, 1.93], [8.922, 0.178, 3.639], [5.152, 9.505, 10.529], [3.469, 6.323, 7.929], [3.639, 1.783, 5.739], [7.061, 2.785, 4.677], [8.291, 1.651, 9.548], [8.384, 6.351, 0.833], [0.733, 7.023, 5.465], [3.897, 5.186, 4.498], [1.137, 5.529, 2.483], [9.508, 3.464, 2.176], [5.986, 1.083, 1.591], [0.332, 8.794, 2.359], [0.217, 3.713, 9.778], [0.04, 10.036, 8.268], [9.552, 7.096, 8.378], [5.849, 10.43, 4.562], [0.115, 0.891, 0.76], [1.343, 10.398, 5.176], [8.189, 9.536, 0.461], [5.401, 3.958, 10.215], [6.677, 7.536, 3.392]], "Zn": [[1.398, 2.648, 3.432], [5.727, 1.198, 8.034]]}}, "structure_relaxed_by_dft": {"cubic_cell_side_angstrom": 10.811, "positions_angstrom": {"Ga": [[6.572, 6.541, 9.155], [7.33, 9.595, 7.813], [2.902, 3.342, 1.071], [8.084, 5.656, 6.197], [0.938, 7.054, 10.428], [5.733, 4.672, 2.308], [1.458, 4.065, 6.661], [2.598, 1.84, 9.023], [3.394, 9.875, 7.683], [5.498, 7.835, 6.216], [9.76, 2.125, 6.596], [3.783, 6.891, 0.551]], "O": [[6.331, 9.838, 1.41], [7.755, 3.411, 2.93], [1.966, 10.69, 8.573], [7.6, 9.478, 4.075], [7.029, 9.827, 9.693], [0.129, 4.083, 3.409], [1.309, 4.25, 0.65], [5.048, 5.309, 8.703], [1.062, 1.824, 10.103], [7.067, 5.198, 10.523], [9.862, 6.466, 6.365], [1.718, 3.508, 8.388], [10.623, 5.694, 9.537], [3.641, 2.887, 10.234], [2.098, 6.104, 4.3], [1.256, 10.068, 0.981], [5.379, 3.818, 4.022], [3.055, 3.722, 5.687], [3.879, 1.874, 7.671], [4.366, 5.088, 0.804], [8.316, 7.568, 10.031], [7.223, 5.788, 2.42], [10.805, 3.433, 5.919], [9.553, 10.187, 1.761], [6.993, 1.035, 3.358], [7.698, 0.718, 7.835], [2.799, 4.131, 2.829], [5.399, 7.478, 10.426], [0.032, 0.493, 6.688], [10.495, 9.889, 4.108], [9.877, 5.253, 1.408], [4.719, 10.424, 8.802], [10.396, 7.81, 0.751], [1.944, 6.935, 1.354], [1.91, 1.451, 4.744], [6.477, 7.848, 7.836], [2.099, 1.65, 1.801], [9.669, 2.728, 0.248], [2.693, 6.702, 9.743], [3.792, 8.149, 7.307], [4.547, 6.091, 6.144], [5.629, 1.529, 5.591], [9.627, 2.703, 8.441], [8.043, 5.798, 8.052], [3.706, 8.799, 0.973], [5.14, 8.517, 4.345], [4.505, 0.468, 3.213], [4.349, 0.498, 0.511], [9.787, 0.001, 9.933], [9.125, 9.009, 7.683], [6.04, 9.794, 6.433], [8.004, 8.022, 1.869], [8.676, 1.496, 5.171], [2.068, 9.49, 3.408], [7.06, 6.856, 5.244], [1.695, 5.906, 6.975], [3.31, 10.558, 5.936], [10.8, 7.137, 3.515], [0.407, 8.149, 8.936], [5.62, 3.034, 1.299], [7.742, 0.997, 0.548], [10.222, 1.593, 2.634], [4.864, 6.274, 3.075], [7.865, 3.874, 6.046], [1.085, 8.771, 6.314], [6.466, 2.558, 9.273]], "Sn": [[3.053, 10.534, 1.928], [8.905, 0.164, 3.637], [5.15, 9.492, 10.516], [3.458, 6.3, 7.919], [3.637, 1.791, 5.707], [7.046, 2.772, 4.673], [8.276, 1.661, 9.537], [8.38, 6.345, 0.834], [0.733, 7.02, 5.454], [3.889, 5.184, 4.474], [1.129, 5.522, 2.478], [9.493, 3.458, 2.179], [5.982, 1.082, 1.586], [0.337, 8.776, 2.356], [0.219, 3.708, 9.766], [0.039, 10.027, 8.263], [9.548, 7.083, 8.361], [5.827, 10.415, 4.557], [0.109, 0.889, 0.768], [1.341, 10.388, 5.169], [8.197, 9.514, 0.445], [5.395, 3.951, 10.195], [6.663, 7.532, 3.383]], "Zn": [[1.398, 2.645, 3.425], [5.73, 1.204, 7.985]]}}, "run_times": ["r²SCAN response to a field in our DFT code, 4 runs (98 to 103 atoms): 26 to 34 s each on one H100."]}